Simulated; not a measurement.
{"formula": "CaGeO3", "space_group": "Pnma", "property": "relaxed structure and ground state", "method": {"name": "HSEsol", "program": "dft", "in_general": "The crystal is relaxed with density functional theory in a plane-wave PAW code, using HSEsol, a hybrid of PBEsol with a quarter of exact exchange at short range, with spin. DFT starts from a learned potential's guess (PET-MAD or PET-OMat) where that lies near the starting structure, and from the starting structure too where the guess goes far. A few collinear magnetic orders are tried wherever a moment survives, and the relaxation keeps the starting symmetry unless such an order lowers it. All this is at 0 K, for perfectly ordered crystals, without zero-point energy, spin–orbit coupling, a Hubbard U or long-range dispersion forces. Here r²SCAN relaxes each crystal first and searches its magnetic orders. HSEsol then relaxes it again on a coarser k-mesh, and its energy is corrected to the usual mesh by the change that r²SCAN shows between the two. In HSE06, where we tested it, that leaves an error of about 2 meV per atom in an insulator, and up to 20 in a metal. Where both functionals give a crystal no moments and a gap of over 0.15 eV, and r²SCAN shows that the coarser mesh displaces its structure, that is corrected in the same way.", "caveats": ["HSEsol keeps HSE06's screening length, which HSE06's authors chose partly by its agreement with 13 solids' measured band gaps, and this crystal may have been among them."]}, "structure": {"cell": {"a": 5.241, "b": 7.381, "c": 5.212}, "sites": [["Ca", "4c", 0.0356, 0.25, 0.4928], ["Ge", "4a", 0, 0, 0], ["O", "4c", 0.4877, 0.25, 0.5676], ["O", "8d", 0.2144, 0.5352, 0.7136]], "relaxed_in": "HSEsol", "starting_structure": "a calculated one from the Materials Project", "before_relaxation": {"space_group": "Pnma", "cell": {"a": 5.374, "b": 7.553, "c": 5.332}, "sites": [["Ca", "4c", 0.0399, 0.25, 0.4917], ["Ge", "4a", 0, 0, 0], ["O", "4c", 0.484, 0.25, 0.5737], ["O", "8d", 0.2121, 0.5384, 0.7104]]}}, "values": {"volume_Å3_per_atom": 10.08, "density_g_per_cm3": 5.29, "formation_energy_eV_per_atom": -2.43, "band_gap_eV": 4.17, "least_direct_gap_eV": 4.26, "magnetic_order": "none"}, "notes_on_the_results": {"notes": ["Relaxed CaGeO₃: space group Pnma, 20 atoms in the primitive cell, 10.08 Å³ per atom, 5.29 g/cm³", "Neighbours: Ca has 10 O (8 at 2.31 to 2.58 and 2 at 2.90 to 2.93 Å) [2 more O at 3.10 Å]. Ge has 6 O (4 at 1.88 and 2 at 1.89 Å) [GeO₆ octahedron]. O1 has 2 Ge at 1.88 Å (158° apart) and 4 Ca (2 at 2.31 to 2.40 and 2 at 2.90 to 2.93 Å). O2 has 2 Ge at 1.88 and 1.89 Å (157° apart) and 3 Ca (1 at 2.32, 1 at 2.52 and 1 at 2.58 Å). The shortest Ca–Ge distance is 3.05 Å, Ca–Ca 3.64 Å and Ge–Ge 3.69 Å.", "Formation energy: −2.430 eV per atom, from fcc Ca (space group Fm-3m), Ge (space group Fd-3m) and O₂ molecules.", "Magnetism: no moments.", "r²SCAN had relaxed the crystal to 10.36 Å³ per atom.", "Band gap (HSEsol): 4.17 eV, indirect, from the zone-boundary point k = (0.5, 0, 0.5) to Γ. The least direct gap is 4.26 eV, at Γ. On this structure r²SCAN's gap is 3.19 eV, and its least direct gap is 3.28 eV. Here k is in the reciprocal axes of the conventional cell."]}, "run_times": {"this_calculation": ["r²SCAN single point, 4 runs (20 atoms): from 5 s (24 k-points) to 21 s (200 k-points) on 4 vCPUs (AMD EPYC), summing to 57 s.", "r²SCAN relaxation (20 atoms, 54 k-points, 5 steps): 5 s on 16 vCPUs (AMD EPYC).", "HSEsol relaxation (20 atoms, 24 k-points, 5 steps): 3.4 min on 16 vCPUs (Intel Xeon).", "r²SCAN single point with band energies (20 atoms, 54 k-points, bands at 81 k-points): 15 s on 16 vCPUs (Intel Xeon).", "r²SCAN single point with band energies (20 atoms, 54 k-points, bands at 16 k-points): 7 s on 4 vCPUs (AMD EPYC).", "HSEsol single point with band energies (20 atoms, 24 k-points, bands at 1 k-point): 65 s on 16 vCPUs (Intel Xeon).", "Together these used 81 vCPU-minutes."]}}